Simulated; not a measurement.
{"material": "amorphous Si₅₂Na₃₁Ti₁₇ oxide", "family": "silicate glasses and oxynitrides", "design": {"base": "Si", "second": "Ti", "second_percent": 17, "third": "Na", "third_percent": 31, "fourth": null, "fourth_percent": 0, "nitrogen": 0}, "nominal_atomic_percent": {"Na": 12.23, "O": 60.55, "Si": 20.51, "Ti": 6.71}, "method": "One cell of this glass, which learned potentials quenched from the melt and DFT then relaxed. One cell's values scatter about the glass's. Springs kept the hot anions from pairing. So fast a quench leaves more disorder than a real glass has, and the composition may really crystallise or unmix. VASP then calculated the cells in r²SCAN+rVV10 at one k-point, without spin. A cell counts as relaxed if no force is over 0.15 eV/Å. A learned potential proposes how the ions follow a strain or a field, and directions in which it slides are pinned. That can leave one cell's modulus a fifth too high. The moduli are Voigt's averages, an upper bound. Neighbours are counted within 1.32 times the cation's usual distance to its three nearest anions, and their means are over the cations. The mean bond length averages each kind of bond's median. The formation energy is from the elements' crystals and molecules, whose runs had their own cutoff and k-meshes, with no correction. The electrons' responses are plain r²SCAN's. The spectrum is of independent electrons on a finer mesh, with the empty bands raised by HSE06's shift. Tauc's line is fitted where α is 30,000 to 200,000 per cm, and no gap is given where it ends well below the cells' lowest transitions. The index is at 633 nm, from ε∞ in a finite field, with that spectrum's dispersion.", "check_against_measurements": {"summary": "Against measurements on dense films and bulk glasses of oxides and oxynitrides, this method's mean error, and its root-mean-square error in a change, were: density 1% low and 5% (45 cases); Young's modulus 18% low and 21% (29 cases); index 1% high and 3% (34 cases); dielectric constant κ 3% low and 37% (76 cases); Tauc gap 13% low and 23% (31 cases, and 1 with no value). Over amorphous materials of all sorts, they were 1% high and 2% for 50 bond lengths, and 1% high and 13% for 53 coordination numbers. No formation energy or thermal conductivity was compared.", "properties": {"density": {"bar": "met", "least_change_taken_as_resolved": "12%"}, "Young's modulus": {"bar": "missed, with an error in a change of 21% (23% among films), against a bar of 11% and 64% for predicting no change", "least_change_taken_as_resolved": "26%"}, "refractive index": {"bar": "missed, with an error in a change of 4.1% among films, against a bar of 3.5% and 19% for predicting no change", "least_change_taken_as_resolved": "7%"}, "dielectric constant κ": {"bar": "missed, with an error in a change of 37% (45% among films), against a bar of 15% and 90% for predicting no change", "least_change_taken_as_resolved": "57%"}, "Tauc gap": {"bar": "missed, with an error in a change of 23%, against a bar of 9% and 39% for predicting no change", "least_change_taken_as_resolved": "26%"}, "mean bond length": {"bar": "missed, with an error in a change of 2.7% among films, against a bar of 2% and 22% for predicting no change", "least_change_taken_as_resolved": "4%"}, "mean coordination number": {"bar": "missed, with an error in a change of 13% (15% among films), against a bar of 10% and 69% for predicting no change", "least_change_taken_as_resolved": "17%"}}}, "atoms_in_the_cell": {"Na": 12, "O": 60, "Si": 20, "Ti": 7}, "density_g_per_cm3": 2.319, "youngs_modulus_gpa": 40.543, "mean_coordination": 4.359, "mean_bond_length_angstrom": 1.948, "formation_energy_ev_per_atom": -2.883, "static_dielectric_constant": 5.582, "refractive_index": 1.558, "tauc_gap_ev": 5.059, "bulk_modulus_gpa": 25.749, "shear_modulus_gpa": 16.38, "electronic_dielectric_constant": 2.375, "hse06_gap_between_levels_at_gamma_ev": 4.567, "failures": [], "structure_from_the_learned_potential": {"cubic_cell_side_angstrom": 11.514, "positions_angstrom": {"Na": [[7.04, 1.406, 5.745], [7.768, 3.978, 9.114], [5.942, 0.54, 9.337], [9.691, 6.566, 10.892], [2.248, 8.997, 1.607], [3.844, 5.672, 2.629], [3.715, 9.374, 9.559], [0.264, 6.184, 1.842], [1.542, 2.512, 6.544], [10.717, 11.202, 1.343], [11.445, 8.822, 7.076], [2.514, 0.613, 2.729]], "O": [[4.84, 3.492, 3.615], [2.524, 8.036, 10.812], [10.877, 10.556, 5.142], [6.8, 1.746, 3.394], [1.966, 0.8, 9.895], [0.596, 9.899, 0.234], [0.358, 6.955, 11.09], [8.008, 5.828, 6.478], [2.729, 7.271, 5.606], [8.851, 11.352, 6.587], [8.726, 8.297, 7.153], [5.863, 3.43, 6.086], [1.974, 5.926, 9.259], [3.881, 10.111, 5.591], [6.417, 10.067, 6.372], [4.072, 4.326, 10.108], [4.758, 0.933, 1.573], [9.738, 5.27, 4.62], [10.764, 1.581, 6.078], [7.553, 10.778, 3.212], [7.713, 10.159, 9.07], [6.871, 0.382, 0.042], [11.455, 2.285, 10.716], [0.544, 8.421, 4.688], [3.601, 3.246, 7.348], [11.204, 4.049, 6.439], [4.682, 5.635, 4.973], [4.953, 1.069, 6.808], [2.81, 1.278, 4.821], [0.972, 10.509, 2.974], [10.156, 9.238, 2.922], [5.141, 7.864, 6.317], [4.409, 3.885, 1.22], [7.095, 4.725, 4.274], [10.385, 8.903, 9.661], [9.209, 0.92, 4.196], [2.355, 2.839, 0.01], [9.744, 6.887, 1.625], [8.807, 6.169, 8.939], [0.762, 5.83, 4.816], [11.231, 0.445, 8.616], [9.717, 11.496, 10.711], [8.597, 2.271, 10.634], [6.859, 2.84, 0.971], [5.657, 9.068, 3.998], [1.395, 9.848, 8.938], [2.02, 0.293, 7.314], [9.708, 2.694, 8.273], [7.649, 8.282, 2.567], [2.502, 5.485, 0.349], [8.761, 1.144, 1.65], [10.537, 6.565, 6.801], [4.596, 10.894, 10.813], [6.055, 2.642, 8.567], [8.697, 3.309, 5.935], [5.716, 9.958, 1.536], [2.125, 7.118, 2.949], [8.91, 9.193, 0.553], [3.963, 5.862, 7.533], [1.663, 3.31, 8.978]], "Si": [[10.07, 2.901, 6.74], [8.99, 6.695, 7.484], [5.586, 4.295, 4.765], [5.416, 11.265, 0.571], [5.098, 2.638, 7.326], [1.257, 11.45, 8.697], [4.113, 6.623, 6.153], [11.451, 9.696, 3.831], [6.639, 9.511, 2.794], [1.609, 7.204, 4.434], [1.888, 6.545, 10.739], [8.334, 4.79, 5.286], [5.251, 9.283, 5.546], [1.508, 2.324, 10.232], [3.375, 4.106, 0.044], [9.175, 8.302, 1.936], [10.974, 5.48, 5.669], [7.824, 1.674, 0.381], [9.955, 0.302, 5.491], [8.045, 0.792, 3.078]], "Ti": [[3.093, 4.582, 8.618], [0.655, 8.857, 10.455], [9.082, 9.877, 10.398], [5.488, 2.545, 2.127], [3.399, 0.316, 6.079], [10.16, 1.534, 9.734], [7.946, 9.904, 7.311]]}}, "structure_relaxed_by_dft": {"cubic_cell_side_angstrom": 11.516, "positions_angstrom": {"Na": [[7.052, 1.391, 5.758], [7.756, 3.98, 9.131], [5.953, 0.51, 9.331], [9.625, 6.597, 10.934], [2.215, 8.97, 1.558], [3.76, 5.554, 2.675], [3.67, 9.375, 9.583], [0.272, 6.11, 1.795], [1.545, 2.518, 6.492], [10.756, 11.24, 1.316], [11.452, 8.841, 7.044], [2.58, 0.601, 2.722]], "O": [[4.832, 3.511, 3.614], [2.484, 7.991, 10.788], [10.929, 10.592, 5.138], [6.82, 1.79, 3.404], [1.96, 0.749, 9.879], [0.56, 9.867, 0.196], [0.309, 6.923, 11.072], [8.011, 5.846, 6.466], [2.775, 7.31, 5.548], [8.871, 11.372, 6.577], [8.715, 8.322, 7.141], [5.87, 3.419, 6.088], [1.907, 5.881, 9.236], [3.883, 10.12, 5.61], [6.415, 10.099, 6.41], [4.039, 4.323, 10.076], [4.783, 0.93, 1.593], [9.763, 5.276, 4.628], [10.794, 1.605, 6.091], [7.557, 10.823, 3.259], [7.721, 10.199, 9.074], [6.876, 0.376, 0.039], [11.462, 2.239, 10.726], [0.563, 8.44, 4.672], [3.592, 3.235, 7.328], [11.213, 4.076, 6.477], [4.716, 5.644, 4.983], [4.948, 1.06, 6.804], [2.815, 1.286, 4.814], [1.008, 10.522, 2.944], [10.17, 9.3, 2.928], [5.153, 7.876, 6.347], [4.394, 3.874, 1.208], [7.114, 4.71, 4.268], [10.351, 8.908, 9.636], [9.248, 0.953, 4.193], [2.375, 2.786, 11.503], [9.781, 6.908, 1.681], [8.785, 6.198, 8.944], [0.79, 5.85, 4.874], [11.208, 0.416, 8.619], [9.718, 11.489, 10.731], [8.6, 2.263, 10.633], [6.853, 2.845, 0.964], [5.68, 9.099, 4.033], [1.372, 9.814, 8.905], [1.99, 0.284, 7.293], [9.712, 2.698, 8.29], [7.689, 8.319, 2.62], [2.447, 5.437, 0.325], [8.765, 1.155, 1.649], [10.529, 6.597, 6.811], [4.591, 10.873, 10.839], [6.043, 2.626, 8.581], [8.714, 3.318, 5.946], [5.754, 9.964, 1.559], [2.092, 7.083, 2.916], [8.921, 9.187, 0.566], [3.916, 5.868, 7.519], [1.654, 3.26, 8.962]], "Si": [[10.084, 2.918, 6.759], [8.977, 6.718, 7.483], [5.605, 4.294, 4.769], [5.429, 11.259, 0.587], [5.095, 2.631, 7.327], [1.235, 11.421, 8.676], [4.126, 6.636, 6.148], [11.483, 9.727, 3.823], [6.667, 9.54, 2.833], [1.617, 7.21, 4.417], [1.837, 6.502, 10.716], [8.35, 4.796, 5.284], [5.259, 9.298, 5.579], [1.509, 2.277, 10.221], [3.364, 4.081, 0.021], [9.204, 8.328, 1.969], [10.984, 5.501, 5.694], [7.82, 1.674, 0.38], [9.988, 0.326, 5.491], [8.065, 0.827, 3.093]], "Ti": [[3.05, 4.568, 8.588], [0.616, 8.822, 10.423], [9.071, 9.88, 10.412], [5.495, 2.558, 2.132], [3.392, 0.321, 6.08], [10.15, 1.523, 9.737], [7.96, 9.933, 7.322]]}}, "run_times": ["melt and quench on the learned potential PET-MAD-S 1.6 (with VASP's single points, to correct its pressure), 6 runs (96 to 99 atoms): 7,963 to 9,892 s each on 4 vCPUs (AMD EPYC).", "r²SCAN+rVV10 relaxation in VASP, 6 runs (96 to 99 atoms): 1,122 to 2,934 s each on 16 vCPUs (AMD EPYC).", "r²SCAN response to a field in VASP, 4 runs (99 atoms): 1,864 to 2,455 s each on 16 vCPUs (AMD EPYC).", "r²SCAN response to a field in VASP (again, by damped steps, as the Born charges had missed their sum rule), 3 runs (99 atoms): 1,581 to 2,019 s each on 16 vCPUs (AMD EPYC).", "r²SCAN+rVV10 force constants in VASP, 4 runs (99 atoms): 866 to 1,626 s each on 16 vCPUs (AMD EPYC).", "r²SCAN+rVV10 elastic constants in VASP, 6 runs (96 to 99 atoms): 1,762 to 2,289 s each on 16 vCPUs (AMD EPYC, Intel Xeon).", "HSE06 levels in VASP, 4 runs (99 atoms): 174 to 278 s each on 16 vCPUs (AMD EPYC).", "r²SCAN optical spectrum in VASP, 4 runs (99 atoms): 449 to 960 s each on 16 vCPUs (AMD EPYC, Intel Xeon)."]}